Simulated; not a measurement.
{"formula": "NaBr", "space_group": "Fm-3m", "property": "the optical frequencies, with the atoms that move in each", "method": {"name": "lattice dynamics at Γ, starting from the crystal as relaxed in HSE06+D3", "program": "our DFT code", "run_in": "HSE06+D3", "as_run": ["Our DFT code calculated the vibrations at Γ by perturbation theory in HSE06+D3, for the relaxed crystal."], "in_general": "The harmonic frequencies at the zone centre of the primitive cell are calculated in the ground state's own method and magnetic order, for a metal or an insulator. They leave out the longitudinal shift, anharmonicity and the rest of the zone, so they can't show that a crystal is stable. Against 15 or more crystals' measurements, r²SCAN's and HSE06's highest frequency was typically 2 or 3% off, more if soft. Our DFT code gives the force constants, or VASP the forces on displaced atoms, from which our own scripts take them. The scripts impose the crystal's symmetry and the acoustic sum rule, and find the modes."}, "notes": ["Our DFT code calculated the vibrations at Γ by perturbation theory in HSE06+D3, for the relaxed crystal."], "values": {"lowest_optical_vibration_at_Γ_in_cm⁻¹": 155, "highest_vibration_at_Γ_without_the_longitudinal_shift_in_cm⁻¹": 155}, "structure": {"cell": {"a": 5.831}, "sites": [["Na", "4a", 0, 0, 0], ["Br", "4b", 0.5, 0.5, 0.5]], "relaxed_in": "HSE06+D3", "starting_structure": "a measured one from the Crystallography Open Database"}, "notes_on_the_results": {"notes": ["Optical vibrations at Γ in cm⁻¹: 155 (×3). Its kinetic energy is 78% Na and 22% Br. In a polar crystal these are the transverse frequencies.", "Each element's frequency in cm⁻¹, if one of its atoms moved in every primitive cell, all in step, with the other atoms held, as a root mean square over sites and directions: Na 137 and Br 73. The root mean square of all the frequencies at Γ, with the three acoustic ones as zero, is 110 cm⁻¹."]}, "run_times": {"this_calculation": ["Our DFT code, HSE06+D3 DFPT Γ-point phonons with their ground state (2 atoms, 6×6×6 k-mesh): 11 s on 16 vCPUs (Intel Xeon)."]}}